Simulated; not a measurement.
{"material": "amorphous SiO₂/largely crystalline HfO₂ with an oxide layer of 75% Sr and 25% Nd", "family": "dipole layers between amorphous silica and largely crystalline hafnia", "design": {"dopant": "Nd", "codopant": "Sr", "share": 75}, "added_cations_1e14_per_cm2": {"Nd": 1.81, "Sr": 5.44}, "method": "Learned potentials made this structure. NEP89 quenched the two films, and PET-MAD relaxed them, and then, with every mass set to 25 u, melted the middle of the stack at 5000 K, held it at 3200 K for 4.5 ps, cooled it to 1400 K in 9 ps and then to 100 K, and relaxed it. r²SCAN in our DFT code at 500 eV (PAW, Γ point, dipole correction) then relaxed it for up to 12 steps, towards 0.12 eV/Å. Atoms tagged 0 stayed where the potentials put them, and those tagged 2 moved as one body. The undoped stacks' and crystalline oxides' values were calculated beforehand in our DFT code, with the same PAW files. A threshold shift is the vacuum step of a blank, which is the same stack with a layer of HfO₂, less this stack's. The learned potential is poor for open 4f shells, so it melted La in place of Nd, and only the DFT relaxation tells the two apart. There Nd is trivalent, with its 4f electrons held in the core, so their levels are left out of the gap.", "check_against_measurements": "This method missed its check: for six elements, differences between mean shifts were 0.32 V off, where 0.25 was allowed and predicting no change gives 0.44. That supports a large change's direction, and not its size. The other quantities are unchecked. No measured shift was compared for Nd. Measured with Sr alone, in other stacks: the most negative of five caps of unknown dose (Kirsch et al., Applied Physics Letters, 2008), whose shifts were 0.25 to 0.6 V in size (Sivasubramani et al., VLSI Symposium 2007).", "limits": "There is no silicon channel, gate metal or fixed charge, and the layer was put at the interface by hand. The potentials have no explicit long-range electrostatics. PET-MAD's energies favour large dipoles more than r²SCAN's do, so it probably exaggerates differences between layers. The slab's free faces can set its gap. The melt's height is fixed by an assumed volume for each oxide, which the added thickness mostly repeats.", "note": "This is one small glass. Its step scatters from glass to glass by 0.6 to 1.2 V, depending on the layer, so only the mean of many is a prediction. A state's shares are as our DFT code divides it among the atoms, and another division would give other shares.", "caution": "Some of these results are doubtful; see the notes after them.", "zero_of_the_shifts": "The blank only adds HfO₂ to HfO₂, which should shift nothing, yet its vacuum step lies 0.26 ± 0.05 V from that of the stack with no layer, for an unknown cause. So the zero of these shifts is unsure by about that much, and those from the blank were mostly more negative than the measured ones.", "threshold_shift_of_all_cells_V": {"mean": -0.955, "standard_error": 0.083, "cells": 128, "mean_from_the_stack_with_no_layer": -0.69}, "r2SCAN": {"vacuum_step_hafnia_less_silica_eV": 0.392, "slab_gap_eV": 3.466, "highest_filled_state_shares": {"Si": 0.0, "O": 0.95, "Hf": 0.04, "Nd": 0.0, "Sr": 0.0}, "lowest_empty_state_shares": {"Si": 0.16, "O": 0.61, "Hf": 0.0, "Nd": 0.15, "Sr": 0.08}, "threshold_shift_V": -1.354, "largest_force_left_eV_per_angstrom": 0.222, "dopants": {"Nd": {"effective_coordination_number": 4.18, "oxygen_bond_angstrom": 2.302, "share_of_its_oxygens_on_Si": 0.5, "share_of_its_oxygens_on_Hf": 0.4}, "Sr": {"effective_coordination_number": 4.68, "oxygen_bond_angstrom": 2.483, "share_of_its_oxygens_on_Si": 0.48, "share_of_its_oxygens_on_Hf": 0.57}}, "Si_O_Si_bridges": 43, "oxygens_on_one_Si": 10, "O_O_bonds": 0}, "structure_from_the_learned_potentials": {"cell_angstrom": [10.5, 10.5, 29.0], "elements": "Si O Si O O Si Si O Si O O O O Si O Si O O O O Si O Si O O Si Si Si O O O O Si O O Si O O O Si O O O Si O Si O O O O O O O Si Si O O O O O O O Si Si Si O Si O O Si O O Hf Hf Hf Hf Hf O O O Hf Hf O Hf Hf O O O O O O Hf O O O O O O Hf Hf O Hf O O O O O O Hf O O O Hf O Hf O Hf Hf O O O O O Hf O Hf O O O O O Hf Hf O Hf Hf O O O O O O O O O O O O O Nd O O Sr Sr Nd Sr O Sr Sr O Sr", "tags": "11110010100100000000010111100001010100101010001010110011000111111111001122212222211122112112121211111212111212122212112122121212122112212111212211111111111111111", "positions_angstrom": [[6.73, 4.688, 9.009], [7.995, 1.607, 16.254], [2.003, 2.142, 13.596], [1.458, 9.484, 13.342], [0.617, 8.298, 5.723], [5.634, 7.336, 8.403], [3.844, 4.851, 10.44], [6.863, 6.361, 8.853], [1.391, 8.65, 12.002], [8.092, 10.269, 7.799], [0.619, 5.64, 5.858], [4.884, 7.796, 9.75], [3.835, 1.949, 5.232], [0.667, 4.243, 6.688], [4.625, 6.351, 7.577], [8.202, 0.136, 6.204], [4.425, 3.103, 7.474], [7.179, 9.641, 5.393], [0.771, 4.534, 8.287], [8.822, 2.155, 8.433], [4.677, 1.736, 8.312], [5.165, 4.477, 9.486], [8.435, 2.931, 7.066], [2.959, 9.563, 9.428], [2.825, 3.576, 10.728], [7.966, 3.185, 15.677], [2.674, 1.975, 10.595], [1.352, 7.004, 6.319], [7.817, 1.752, 6.082], [5.42, 7.312, 5.231], [9.778, 3.491, 6.366], [0.68, 9.454, 10.638], [3.579, 0.453, 5.875], [9.344, 2.709, 11.735], [2.006, 3.444, 6.256], [3.916, 8.865, 10.56], [9.753, 10.49, 5.724], [1.272, 7.04, 7.952], [2.789, 8.036, 11.472], [5.799, 8.831, 5.797], [4.929, 9.508, 11.588], [2.869, 7.014, 5.77], [2.417, 1.463, 12.135], [7.788, 0.97, 8.847], [6.238, 1.427, 8.636], [0.658, 9.84, 6.22], [7.56, 3.865, 10.182], [2.009, 0.063, 5.666], [0.052, 6.092, 10.217], [0.725, 9.852, 7.829], [8.049, 0.941, 10.43], [6.744, 2.221, 12.19], [3.978, 0.544, 7.453], [3.627, 3.347, 6.078], [9.757, 6.425, 11.608], [1.512, 1.25, 9.663], [5.976, 8.555, 7.39], [4.214, 4.76, 5.479], [7.401, 4.099, 7.589], [0.23, 7.54, 12.331], [8.332, 7.182, 11.536], [4.054, 1.634, 9.81], [9.798, 3.574, 13.022], [1.227, 5.87, 9.099], [7.838, 2.533, 11.136], [4.488, 5.376, 11.812], [1.449, 10.148, 9.3], [9.699, 5.167, 12.654], [4.566, 9.791, 5.314], [4.319, 6.324, 5.974], [1.603, 1.261, 14.922], [2.731, 5.806, 9.698], [6.867, 4.471, 22.237], [9.455, 2.718, 23.336], [4.204, 9.72, 23.328], [2.847, 4.491, 18.332], [9.457, 9.718, 23.333], [8.308, 0.972, 23.761], [5.458, 6.219, 21.753], [2.736, 6.22, 21.948], [1.621, 4.471, 22.24], [5.184, 6.33, 19.657], [3.875, 6.255, 18.035], [0.478, 2.643, 19.515], [9.454, 6.217, 23.335], [5.498, 4.474, 23.712], [6.492, 9.899, 17.948], [1.284, 5.992, 18.045], [0.248, 7.973, 23.702], [3.884, 7.984, 19.858], [3.909, 9.259, 17.649], [1.621, 7.972, 22.232], [1.62, 2.796, 17.873], [8.306, 4.471, 23.764], [1.084, 7.941, 19.968], [0.247, 4.466, 23.71], [9.559, 4.197, 19.509], [1.362, 0.936, 20.158], [2.5, 7.95, 18.086], [3.154, 2.319, 16.221], [4.241, 0.99, 19.639], [6.87, 7.966, 22.234], [1.034, 9.445, 17.798], [2.734, 2.723, 21.952], [6.78, 1.021, 20.109], [2.237, 7.617, 16.053], [9.004, 6.583, 18.721], [0.209, 2.713, 21.754], [5.286, 2.682, 19.597], [7.988, 6.217, 21.942], [6.498, 7.994, 19.99], [5.455, 2.729, 21.752], [6.871, 0.971, 22.234], [2.734, 9.722, 21.94], [0.217, 9.864, 19.532], [5.497, 0.972, 23.701], [7.788, 0.956, 18.383], [4.981, 9.688, 19.437], [8.308, 7.964, 23.761], [1.52, 4.438, 20.089], [7.983, 2.723, 21.947], [3.057, 7.975, 23.759], [4.278, 3.013, 17.79], [4.204, 2.722, 23.338], [4.366, 0.859, 15.685], [1.618, 0.971, 22.234], [8.806, 9.507, 19.174], [3.057, 0.969, 23.759], [8.743, 4.222, 16.688], [0.206, 9.722, 21.748], [5.498, 7.971, 23.705], [7.745, 8.117, 18.182], [7.895, 4.706, 18.489], [3.057, 4.474, 23.769], [4.206, 6.222, 23.338], [0.151, 6.029, 19.671], [5.457, 9.717, 21.745], [2.882, 4.44, 16.212], [6.966, 2.838, 18.348], [6.683, 4.661, 20.131], [0.213, 6.216, 21.755], [5.2, 8.001, 14.587], [0.248, 0.966, 23.708], [7.98, 9.718, 21.952], [6.536, 3.836, 15.269], [3.274, 2.924, 14.189], [9.728, 1.287, 18.736], [8.381, 8.648, 16.435], [6.541, 6.262, 17.953], [3.364, 9.326, 15.025], [8.549, 9.938, 13.776], [4.187, 4.461, 19.872], [10.251, 10.052, 15.596], [0.859, 5.609, 15.719], [8.832, 9.556, 11.843], [5.045, 5.887, 15.996], [8.95, 3.212, 14.324], [5.283, 3.51, 13.257], [6.654, 10.073, 15.366], [0.854, 3.28, 13.319], [5.818, 7.346, 12.324]]}, "structure_after_r2SCAN": {"cell_angstrom": [10.5, 10.5, 29.0], "elements": "Si O Si O O Si Si O Si O O O O Si O Si O O O O Si O Si O O Si Si Si O O O O Si O O Si O O O Si O O O Si O Si O O O O O O O Si Si O O O O O O O Si Si Si O Si O O Si O O Hf Hf Hf Hf Hf O O O Hf Hf O Hf Hf O O O O O O Hf O O O O O O Hf Hf O Hf O O O O O O Hf O O O Hf O Hf O Hf Hf O O O O O Hf O Hf O O O O O Hf Hf O Hf Hf O O O O O O O O O O O O O Nd O O Sr Sr Nd Sr O Sr Sr O Sr", "tags": "11110010100100000000010111100001010100101010001010110011000111111111001122212222211122112112121211111212111212122212112122121212122112212111212211111111111111111", "positions_angstrom": [[6.678, 4.692, 8.991], [7.979, 2.159, 16.098], [1.996, 2.38, 13.495], [1.62, 9.665, 13.24], [0.617, 8.298, 5.723], [5.634, 7.336, 8.403], [3.849, 4.921, 10.444], [6.863, 6.361, 8.853], [1.54, 8.728, 11.985], [8.092, 10.269, 7.799], [0.619, 5.64, 5.858], [4.916, 7.812, 9.742], [3.835, 1.949, 5.232], [0.667, 4.243, 6.688], [4.625, 6.351, 7.577], [8.202, 0.136, 6.204], [4.425, 3.103, 7.474], [7.179, 9.641, 5.393], [0.771, 4.534, 8.287], [8.822, 2.155, 8.433], [4.677, 1.736, 8.312], [5.107, 4.529, 9.423], [8.435, 2.931, 7.066], [2.995, 9.562, 9.309], [2.814, 3.644, 10.647], [7.968, 3.718, 15.526], [2.706, 2.043, 10.574], [1.352, 7.004, 6.319], [7.817, 1.752, 6.082], [5.42, 7.312, 5.231], [9.778, 3.491, 6.366], [0.784, 9.469, 10.601], [3.579, 0.453, 5.875], [9.236, 2.796, 11.603], [2.006, 3.444, 6.256], [3.985, 8.967, 10.466], [9.753, 10.49, 5.724], [1.272, 7.04, 7.952], [2.93, 8.131, 11.44], [5.799, 8.831, 5.797], [5.007, 9.719, 11.381], [2.869, 7.014, 5.77], [2.518, 1.585, 12.128], [7.788, 0.97, 8.847], [6.238, 1.427, 8.636], [0.658, 9.84, 6.22], [7.426, 3.83, 10.165], [2.009, 0.063, 5.666], [0.05, 6.23, 10.145], [0.725, 9.852, 7.829], [8.0, 0.931, 10.428], [6.649, 2.168, 12.205], [3.978, 0.544, 7.453], [3.627, 3.347, 6.078], [9.843, 6.609, 11.558], [1.554, 1.273, 9.648], [5.976, 8.555, 7.39], [4.214, 4.76, 5.479], [7.401, 4.099, 7.589], [0.429, 7.577, 12.35], [8.485, 7.478, 11.506], [4.073, 1.668, 9.802], [9.702, 3.707, 12.848], [1.233, 5.886, 9.093], [7.713, 2.528, 11.142], [4.544, 5.446, 11.782], [1.505, 10.176, 9.261], [9.71, 5.294, 12.477], [4.566, 9.791, 5.314], [4.319, 6.324, 5.974], [1.821, 1.492, 14.846], [2.722, 5.877, 9.715], [7.033, 5.13, 21.945], [9.621, 3.377, 23.043], [4.37, 10.379, 23.036], [3.03, 5.143, 18.081], [9.623, 10.377, 23.041], [8.474, 1.63, 23.469], [5.624, 6.878, 21.46], [2.903, 6.879, 21.656], [1.787, 5.13, 21.947], [5.367, 6.98, 19.378], [4.031, 6.908, 17.764], [0.631, 3.302, 19.245], [9.62, 6.876, 23.042], [5.664, 5.133, 23.42], [6.659, 10.474, 17.629], [1.455, 6.636, 17.745], [0.414, 8.632, 23.409], [4.068, 8.674, 19.542], [4.061, 9.905, 17.273], [1.787, 8.63, 21.939], [1.747, 3.467, 17.57], [8.473, 5.13, 23.471], [1.262, 8.59, 19.683], [0.414, 5.125, 23.417], [9.737, 4.858, 19.237], [1.535, 1.609, 19.868], [2.656, 8.616, 17.84], [3.245, 2.94, 16.018], [4.38, 1.615, 19.341], [7.036, 8.625, 21.941], [1.236, 10.13, 17.591], [2.9, 3.382, 21.659], [6.878, 1.59, 19.811], [2.252, 8.337, 15.801], [9.171, 7.215, 18.456], [0.376, 3.372, 21.461], [5.441, 3.305, 19.322], [8.155, 6.876, 21.649], [6.679, 8.639, 19.716], [5.621, 3.388, 21.46], [7.037, 1.63, 21.941], [2.9, 10.38, 21.648], [0.364, 10.546, 19.276], [5.663, 1.631, 23.408], [7.944, 1.542, 18.113], [5.196, 10.353, 19.166], [8.474, 8.623, 23.469], [1.702, 5.094, 19.794], [8.149, 3.382, 21.654], [3.224, 8.634, 23.466], [4.41, 3.617, 17.548], [4.371, 3.381, 23.046], [4.584, 1.658, 15.23], [1.784, 1.63, 21.942], [8.985, 10.147, 18.783], [3.223, 1.628, 23.467], [8.863, 4.758, 16.415], [0.372, 10.381, 21.456], [5.664, 8.63, 23.412], [7.892, 8.707, 17.881], [8.074, 5.337, 18.23], [3.223, 5.133, 23.476], [4.372, 6.88, 23.045], [0.327, 6.686, 19.38], [5.623, 10.376, 21.453], [3.129, 5.054, 15.945], [7.137, 3.472, 18.144], [6.86, 5.342, 19.849], [0.379, 6.875, 21.462], [5.349, 8.574, 14.362], [0.414, 1.625, 23.415], [8.146, 10.377, 21.659], [6.555, 4.428, 15.162], [3.022, 3.505, 13.974], [9.851, 1.952, 18.55], [8.523, 9.042, 16.097], [6.703, 6.883, 17.682], [3.609, 9.956, 14.887], [8.888, 10.385, 13.598], [4.368, 5.113, 19.598], [10.606, 10.129, 15.361], [1.124, 6.224, 15.408], [9.086, 9.756, 11.699], [5.248, 6.492, 15.755], [8.746, 3.527, 14.089], [5.271, 3.529, 13.373], [6.936, 10.625, 15.012], [0.687, 3.232, 13.128], [5.877, 7.552, 12.256]]}, "notes_on_the_results": {"known_limit": "Where our DFT code holds a lanthanide's 4f shell in the core, it uses pslibrary's PAW files with an added f projector. That projector was set by agreement with VASP, so a repeat in VASP isn't wholly independent. "}, "run_times": ["melt and quench of 2 cells with the learned potential PET-MAD, 64 runs (161 atoms): 1,930 to 5,712 s each on 4 vCPUs (AMD EPYC, Intel Xeon).", "r²SCAN relaxation in our DFT code, 128 runs (161 atoms): 146 to 1,354 s each on 16 vCPUs (AMD EPYC, Intel Xeon).", "HSE06 single point in our DFT code, 4 runs (161 atoms): 535 to 1,103 s each on 16 vCPUs (AMD EPYC, Intel Xeon)."]}